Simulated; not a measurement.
{"formula": "Er2(SeO3)3", "space_group": "P-1", "property": "phonon spectrum", "method": {"name": "harmonic phonons by finite displacements in r²SCAN", "program": "Our DFT code for the forces and phonopy 4.13 for the interpolation, with our own scripts for the force constants and sums", "known_error": "In our tests of r²SCAN on insulators without moments, the highest optical frequency at Γ, without any longitudinal shift, was typically 1.3% from the measured one (91 crystals) and the entropy at 298 K 1.2% (62), with nine in ten within about 6 and 4%, but one soft polar mode was 30% too low."}, "notes": ["The force constants are from frozen waves at 8 distinct wavevectors, on a superlattice that is at least 13 Å across.", "The LO–TO splitting is from Born charges and ε∞ found by perturbation theory in our DFT code with r²SCAN.", "The optical frequencies at Γ are without the shift of the longitudinal modes.", "The sums over the modes are given whether or not the crystal survives to each temperature, and leave out anharmonicity and thermal expansion.", "The sums also lack the part of the 4f electrons that are held in the core.", "An instability between the calculated wavevectors could be missed, as could a weak one to a uniform strain.", "The Debye temperature is that of a Debye spectrum with the same mean frequency, and can lie far from the usual one, which rests on the sound waves.", "The dispersion's lines are in the reciprocal axes of the conventional cell, and run from Γ up to the wave that doubles the primitive cell. A point with * is interpolated, which is least sure for the lowest branches, and can make a real mode imaginary. At ζ = 0 the longitudinal modes have their shift for that direction.", "Wavevectors q are in the reciprocal axes of the conventional cell.", "Our tests of these vibrations against measurement had no crystal with a partly filled 4f shell in the core.", "The remaining notes are on the crystal's structure and ground state.", "Er is calculated as trivalent, with its 4f electrons held in the core, so their moment and levels are left out. Its PAW file is pslibrary's, regenerated with an added f projector that was set by agreement with VASP.", "The gap in r²SCAN is usually too narrow, but the 4f levels that are left out, above all Pr's and Tb's, can really lie inside a wide gap, and make the real one narrower still."], "structure": {"cell": {"a": 6.954, "b": 8.012, "c": 8.899, "alpha": 71.43, "beta": 70.02, "gamma": 66.15}, "sites": [["Er", "2i", 0.1652, 0.2739, 0.4099], ["Er", "2i", 0.2419, 0.7376, 0.7953], ["Se", "2i", 0.0733, 0.2235, 0.8027], ["Se", "2i", 0.3531, 0.2514, 0.0343], ["Se", "2i", 0.3869, 0.7624, 0.4105], ["O", "2i", 0.0176, 0.5941, 0.3498], ["O", "2i", 0.0919, 0.2886, 0.1513], ["O", "2i", 0.1387, 0.0572, 0.694], ["O", "2i", 0.15, 0.7938, 0.0501], ["O", "2i", 0.1559, 0.7497, 0.5604], ["O", "2i", 0.3294, 0.4378, 0.8809], ["O", "2i", 0.3427, 0.9904, 0.3461], ["O", "2i", 0.4327, 0.3085, 0.1679], ["O", "2i", 0.4651, 0.2936, 0.4486]], "relaxed_in": "r²SCAN", "starting_structure": "a measured one from the Crystallography Open Database"}, "values": {"has_imaginary_modes": false, "highest_frequency_cm-1": 932, "optical_frequencies_at_gamma_cm-1": [52, 60, 74, 79, 82, 89, 93, 94, 96, 103, 112, 118, 119, 123, 132, 134, 138, 141, 143, 153, 153, 160, 161, 165, 166, 169, 175, 185, 189, 190, 202, 205, 206, 208, 211, 221, 228, 250, 251, 255, 264, 265, 268, 297, 303, 322, 334, 348, 350, 354, 379, 382, 394, 402, 422, 431, 436, 461, 469, 491, 499, 513, 515, 673, 675, 689, 717, 732, 732, 749, 750, 776, 785, 789, 828, 829, 848, 880, 892, 899, 903], "highest_longitudinal_frequency_at_gamma_cm-1": 932, "frequencies_at_zone_boundary_cm-1": {"q = (0, 1/2, 1/2)": [29, 46, 55, 59, 65, 74, 76, 82, 84, 86, 86, 103, 106, 109, 113, 114, 118, 123, 128, 140, 142, 146, 150, 155, 160, 162, 165, 172, 178, 179, 183, 189, 194, 195, 206, 206, 208, 223, 224, 237, 248, 256, 261, 264, 268, 269, 297, 300, 322, 336, 347, 349, 359, 380, 388, 397, 398, 424, 432, 434, 473, 474, 492, 493, 525, 530, 673, 675, 700, 713, 730, 734, 759, 764, 776, 779, 792, 834, 835, 851, 884, 891, 895, 926], "q = (0, 1/2, 0)": [32, 37, 42, 45, 65, 76, 79, 81, 84, 90, 92, 103, 109, 112, 116, 120, 120, 122, 128, 139, 142, 145, 150, 153, 161, 163, 164, 174, 176, 177, 184, 193, 195, 202, 206, 209, 211, 212, 216, 230, 248, 251, 258, 264, 268, 272, 298, 301, 326, 345, 346, 348, 354, 381, 393, 397, 407, 427, 431, 436, 464, 468, 488, 499, 512, 524, 673, 675, 704, 720, 732, 733, 755, 756, 766, 779, 819, 826, 838, 845, 886, 890, 917, 918], "q = (0, 0, 1/2)": [36, 39, 40, 56, 67, 75, 80, 84, 90, 91, 94, 96, 101, 105, 114, 115, 117, 125, 132, 133, 142, 151, 151, 156, 161, 162, 164, 167, 174, 181, 190, 190, 192, 202, 205, 205, 210, 222, 232, 238, 249, 253, 256, 263, 265, 267, 295, 302, 326, 339, 343, 346, 351, 379, 381, 395, 404, 424, 431, 436, 474, 482, 492, 496, 528, 533, 673, 675, 701, 719, 732, 733, 756, 767, 768, 772, 824, 827, 835, 856, 885, 896, 901, 914], "q = (1/2, 0, 0)": [40, 54, 60, 73, 73, 75, 85, 88, 94, 95, 104, 104, 110, 114, 117, 123, 126, 129, 131, 141, 144, 144, 150, 151, 156, 163, 167, 169, 176, 178, 182, 182, 190, 196, 202, 207, 210, 213, 237, 239, 250, 251, 255, 259, 276, 285, 296, 302, 330, 334, 344, 356, 357, 366, 388, 402, 408, 418, 428, 438, 463, 473, 494, 499, 511, 512, 687, 706, 709, 721, 736, 754, 763, 768, 776, 787, 809, 815, 829, 852, 884, 885, 897, 907], "q = (1/2, 1/2, 1/2)": [41, 48, 65, 69, 70, 71, 83, 86, 91, 97, 99, 102, 109, 120, 123, 125, 127, 129, 134, 138, 141, 144, 152, 157, 159, 161, 169, 169, 173, 177, 178, 190, 191, 201, 206, 208, 211, 216, 227, 232, 247, 250, 254, 257, 274, 281, 300, 304, 334, 334, 341, 354, 359, 366, 395, 397, 412, 415, 433, 439, 472, 477, 491, 498, 509, 509, 685, 703, 714, 719, 735, 763, 766, 767, 769, 775, 810, 819, 832, 838, 884, 887, 897, 911], "q = (1/2, 0, 1/2)": [46, 51, 60, 70, 71, 77, 79, 84, 92, 97, 98, 101, 112, 114, 116, 122, 125, 131, 140, 141, 147, 148, 149, 153, 165, 168, 169, 170, 171, 172, 176, 177, 200, 203, 209, 210, 211, 213, 223, 238, 244, 248, 255, 256, 273, 282, 299, 306, 334, 337, 343, 347, 361, 365, 388, 400, 408, 418, 432, 440, 472, 475, 493, 504, 505, 508, 690, 708, 714, 717, 727, 744, 754, 762, 795, 797, 809, 816, 828, 848, 883, 892, 897, 903], "q = (1/2, 1/2, 0)": [53, 56, 61, 72, 76, 79, 84, 87, 93, 93, 96, 97, 115, 116, 121, 121, 129, 131, 133, 137, 146, 149, 154, 156, 159, 160, 167, 167, 171, 177, 179, 184, 192, 198, 200, 208, 213, 219, 228, 237, 247, 254, 257, 258, 274, 280, 296, 302, 330, 342, 344, 350, 355, 368, 394, 396, 411, 417, 431, 437, 466, 471, 493, 497, 513, 516, 689, 701, 719, 724, 731, 736, 756, 762, 784, 804, 811, 814, 835, 836, 886, 889, 901, 910]}, "dispersion_cm-1": {"(ζ, 0, 0)": {"ζ = 0": [0, 0, 0, 52, 59, 74, 79, 82, 89, 93, 94, 97, 103, 113, 119, 119, 123, 132, 137, 138, 143, 143, 153, 153, 160, 165, 165, 167, 169, 175, 185, 189, 190, 202, 205, 208, 211, 219, 228, 231, 250, 251, 255, 265, 268, 270, 297, 308, 328, 343, 348, 350, 354, 379, 383, 394, 402, 422, 431, 440, 464, 469, 491, 500, 515, 518, 673, 689, 717, 728, 732, 739, 750, 763, 777, 789, 792, 828, 836, 860, 882, 892, 900, 903], "ζ = 1/4*": [25, 34, 59, 65, 70, 75, 80, 83, 87, 93, 97, 104, 109, 113, 115, 117, 124, 125, 135, 137, 143, 145, 153, 154, 158, 163, 169, 170, 173, 178, 181, 184, 188, 200, 203, 208, 210, 218, 234, 236, 249, 251, 256, 260, 270, 281, 297, 305, 329, 337, 347, 352, 355, 372, 385, 400, 403, 421, 429, 439, 463, 472, 493, 499, 512, 517, 683, 691, 713, 728, 735, 747, 756, 766, 778, 786, 793, 827, 833, 857, 881, 890, 898, 905], "ζ = 1/2": [40, 54, 60, 73, 73, 75, 85, 88, 94, 95, 104, 104, 110, 114, 117, 123, 126, 129, 131, 141, 144, 144, 150, 151, 156, 163, 167, 169, 176, 178, 182, 182, 190, 196, 202, 207, 210, 213, 237, 239, 250, 251, 255, 259, 276, 285, 296, 302, 330, 334, 344, 356, 357, 366, 388, 402, 408, 418, 428, 438, 463, 473, 494, 499, 511, 512, 687, 706, 709, 721, 736, 754, 763, 768, 776, 787, 809, 815, 829, 852, 884, 885, 897, 907]}, "(0, ζ, 0)": {"ζ = 0": [0, 0, 0, 52, 59, 74, 79, 82, 89, 94, 94, 96, 103, 112, 118, 119, 123, 132, 135, 138, 141, 143, 153, 158, 160, 161, 165, 169, 175, 179, 189, 190, 190, 202, 206, 208, 211, 215, 221, 228, 250, 253, 255, 265, 268, 274, 297, 303, 322, 341, 348, 350, 354, 379, 386, 402, 418, 422, 431, 437, 461, 469, 491, 499, 513, 515, 673, 675, 717, 727, 732, 732, 750, 757, 777, 789, 793, 828, 829, 854, 892, 899, 903, 924], "ζ = 1/4*": [19, 21, 42, 49, 56, 66, 76, 85, 89, 91, 98, 102, 105, 113, 115, 117, 121, 127, 134, 140, 144, 147, 150, 153, 155, 163, 168, 169, 175, 178, 186, 191, 195, 202, 206, 209, 211, 213, 218, 229, 249, 253, 256, 264, 268, 273, 298, 302, 324, 342, 347, 350, 353, 380, 388, 400, 412, 425, 431, 436, 462, 469, 489, 499, 512, 521, 673, 675, 709, 726, 732, 733, 750, 756, 773, 779, 810, 828, 831, 852, 889, 894, 909, 923], "ζ = 1/2": [32, 37, 42, 45, 65, 76, 79, 81, 84, 90, 92, 103, 109, 112, 116, 120, 120, 122, 128, 139, 142, 145, 150, 153, 161, 163, 164, 174, 176, 177, 184, 193, 195, 202, 206, 209, 211, 212, 216, 230, 248, 251, 258, 264, 268, 272, 298, 301, 326, 345, 346, 348, 354, 381, 393, 397, 407, 427, 431, 436, 464, 468, 488, 499, 512, 524, 673, 675, 704, 720, 732, 733, 755, 756, 766, 779, 819, 826, 838, 845, 886, 890, 917, 918]}, "(0, 0, ζ)": {"ζ = 0": [0, 0, 0, 52, 59, 74, 79, 84, 89, 93, 94, 96, 103, 113, 118, 119, 123, 132, 134, 138, 141, 143, 153, 158, 160, 161, 165, 167, 169, 175, 188, 189, 198, 202, 205, 208, 211, 218, 228, 244, 250, 251, 255, 265, 266, 268, 297, 303, 322, 334, 348, 350, 354, 379, 382, 398, 402, 422, 431, 436, 469, 487, 491, 500, 515, 539, 673, 675, 701, 717, 732, 732, 750, 751, 777, 789, 818, 828, 838, 851, 890, 892, 903, 915], "ζ = 1/4*": [20, 21, 42, 50, 65, 74, 80, 82, 89, 92, 93, 97, 102, 112, 114, 116, 119, 128, 133, 139, 143, 144, 153, 154, 159, 161, 167, 167, 174, 179, 186, 191, 196, 201, 206, 207, 210, 220, 230, 241, 249, 252, 256, 264, 266, 267, 296, 302, 324, 336, 345, 350, 352, 379, 382, 396, 403, 423, 431, 436, 472, 485, 492, 497, 521, 537, 673, 675, 701, 718, 732, 733, 753, 755, 774, 782, 822, 827, 837, 853, 887, 894, 902, 914], "ζ = 1/2": [36, 39, 40, 56, 67, 75, 80, 84, 90, 91, 94, 96, 101, 105, 114, 115, 117, 125, 132, 133, 142, 151, 151, 156, 161, 162, 164, 167, 174, 181, 190, 190, 192, 202, 205, 205, 210, 222, 232, 238, 249, 253, 256, 263, 265, 267, 295, 302, 326, 339, 343, 346, 351, 379, 381, 395, 404, 424, 431, 436, 474, 482, 492, 496, 528, 533, 673, 675, 701, 719, 732, 733, 756, 767, 768, 772, 824, 827, 835, 856, 885, 896, 901, 914]}}, "density_of_states": {"bin_width_cm-1": 50, "percent_of_modes": [2, 11, 13, 13, 9, 7, 5, 5, 5, 4, 3, 0, 0, 2, 5, 5, 4, 4, 2]}, "mean_frequency_cm-1": 351, "mean_frequency_by_element_cm-1": {"Er": 131, "Se": 265, "O": 429}, "debye_temperature_of_the_mean_frequency_K": 674, "widest_gap_cm-1": 127, "branch_groups": [{"branches": 46, "range_cm-1": [0, 285], "kinetic_energy_percent": {"O": 46, "Se": 29, "Er": 26}}, {"branches": 2, "range_cm-1": [295, 308], "kinetic_energy_percent": {"O": 90}}, {"branches": 12, "range_cm-1": [322, 443], "kinetic_energy_percent": {"O": 88, "Se": 11}}, {"branches": 6, "range_cm-1": [461, 546], "kinetic_energy_percent": {"O": 83, "Se": 17}}, {"branches": 14, "range_cm-1": [673, 865], "kinetic_energy_percent": {"O": 86, "Se": 14}}, {"branches": 4, "range_cm-1": [879, 932], "kinetic_energy_percent": {"O": 89, "Se": 11}}], "zero_point_energy_meV_per_atom": 65.3, "vibrational_free_energy_meV_per_atom": {"50 K": 65, "100 K": 63, "200 K": 50, "298 K": 30, "600 K": -67, "1000 K": -251}, "vibrational_entropy_J_per_K_mol_atoms": {"50 K": 2.3, "100 K": 7.1, "200 K": 16.0, "298 K": 23.0, "600 K": 37.9, "1000 K": 50.0}, "isochoric_heat_capacity_J_per_K_mol_atoms": {"50 K": 4.4, "100 K": 9.8, "200 K": 15.9, "298 K": 19.1, "600 K": 22.9, "1000 K": 24.2}, "isochoric_specific_heat_at_298_K_J_per_g_K": 0.374, "mean_on_site_force_constant_N_per_m": {"Er": 222, "Se": 572, "O": 237}, "rms_displacement_along_one_axis_at_298_K_Å": {"Er": 0.083, "Se": 0.089, "O": 0.116}, "rms_displacement_along_one_axis_at_0_K_Å": {"Er": 0.032, "Se": 0.039, "O": 0.064}, "rms_displacement_by_axis_at_298_K_Å": {"Er": {"a": 0.076, "b": 0.089, "c": 0.084}, "Se": {"a": 0.091, "b": 0.092, "c": 0.082}, "O": {"a": 0.12, "b": 0.125, "c": 0.108}}}, "ground_state": {"method": "r²SCAN", "program": "our DFT code", "energy_above_hull_meV_per_atom": 0, "magnetic_order_without_4f_moments": "none"}, "notes_on_the_results": {"notes": ["The zone's boundary is listed only where a wave doubles the cell. The softest mode there has 52% of its kinetic energy on Er, 31% on Se and 17% on O, and moves the atoms mostly along a."]}, "run_times": {"this_property": ["Our DFT code, r²SCAN single point, 379 runs: from 12 s (28 atoms, 32 k-points) to 2.1 min (56 atoms, 16 k-points) on 16 vCPUs, summing to 5.6 h.", "Our DFT code, r²SCAN DFPT permittivity and Born charges with their ground state (28 atoms, 24 k-points, 32-point k-mesh for the field's response in a reduced basis): 6.6 min on 16 vCPUs (Intel Xeon).", "phonopy, phonon spectrum and thermal properties from given force constants (28 atoms): 13 s on 4 vCPUs (AMD EPYC).", "phonopy, phonon density of states from given force constants (28 atoms): 6 s on 4 vCPUs (AMD EPYC).", "phonopy, phonon dispersion from given force constants (28 atoms): 2 s on 4 vCPUs (AMD EPYC).", "Together these used 91 vCPU-hours."]}}